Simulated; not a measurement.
{"formula": "Ag2PSe3", "space_group": "P2_12_12_1", "property": "point defect", "of": {"defect": "interstitial H"}, "method": {"name": "r²SCAN supercell at one k-point, searched from several starting structures in PBEsol, corrected for its size, and set against HSE06's band edges", "program": "VASP 6.6.1, with our DFT code for the band edges and the permittivity, and pydefect 0.10.1 for the correction", "known_error": "This sort of defect wasn't checked systematically, but donors' levels deeper than 0.1 eV were 0.4 eV from measured ones on average, and anion vacancies' 0.6 eV; formation energies were 0.5 eV off for Schottky and Frenkel pairs, nearly all in halides, and a like calculation of neutral oxygen vacancies was 0.8 eV off."}, "notes": ["H₂ is taken as no richer than at 1000 K and 1 bar, and all else is at 0 K.", "Only its likeliest places were calculated, so a lower one may have been missed. Only the nearest neighbours are listed, so longer bonds may be left out.", "The remaining notes are on the crystal's structure and ground state.", "r²SCAN puts Cu's and Ag's filled d levels too high, so such a compound's gap is typically 0.6 to 1.1 eV too narrow, and can close."], "caution": "Some of these results are doubtful; see the notes after them.", "values": {"host_band_gap_eV": 1.87, "stable_charges": [1, -1], "further_charges_may_be_stable": true, "transition_levels": [{"charges": "+1/-1", "above_valence_band_eV": 0.84, "below_conduction_band_eV": 1.03}], "formation_energy_with_fermi_level_at_valence_band_top_eV": {"+1": 0.76, "-1": 2.44}, "formation_energy_with_fermi_level_in_mid_gap_eV": 1.5, "growth_for_these_energies": {"favours_the_defect": "most", "chemical_potentials_from_elements_at_0_K_eV": {"H": -0.71}, "in_equilibrium_with": ["H₂ gas at 1000 K and 1 bar"]}}, "structure": {"cell": {"a": 6.583, "b": 11.653, "c": 14.475}, "sites": [["Ag", "4a", 0.0325, 0.1966, 0.1094], ["Ag", "4a", 0.081, 0.3834, 0.6256], ["Ag", "4a", 0.0884, 0.6391, 0.6122], ["Ag", "4a", 0.2279, 0.2883, 0.3715], ["P", "4a", 0.07, 0.0049, 0.4558], ["P", "4a", 0.1112, 0.9707, 0.2991], ["Se", "4a", 0.0831, 0.6753, 0.0367], ["Se", "4a", 0.1103, 0.363, 0.9859], ["Se", "4a", 0.1288, 0.9868, 0.0187], ["Se", "4a", 0.1937, 0.4725, 0.2616], ["Se", "4a", 0.2051, 0.8831, 0.745], ["Se", "4a", 0.2364, 0.1962, 0.7867]], "relaxed_in": "r²SCAN", "starting_structure": "a measured one from the Crystallography Open Database"}, "ground_state": {"method": "r²SCAN", "program": "our DFT code", "energy_above_hull_meV_per_atom": 0, "magnetic_order": "none"}, "notes_on_the_results": {"notes": ["Charges from +1 to −1 were calculated, in a supercell of 96 atoms whose images lie 13.2 Å apart. There, at one mean-value k-point, away from Γ, VASP relaxed 14 defect structures with PBEsol, and then, with r²SCAN, the best at each charge that the defect held. A relaxation stops, often at its first step in the second functional, once it is predicted to gain under 4 meV more in the first or 8 meV in the second, and that gain is counted. One that runs out of steps may have up to 50 meV left. The size correction (after Kumagai and Oba) uses a static permittivity taken as 11.4 to 14.2 by axis. In our DFT code's perturbation theory with r²SCAN a polar vibration is too near zero in frequency to fix the permittivity, and that vibration is taken as real and very soft.", "Aligned by the mean electrostatic potential, HSE06's valence-band top lies 0.37 eV below r²SCAN's, and its conduction-band bottom 0.18 eV above r²SCAN's, whose gap is 1.32 eV with the supercell's settings. Unless it is said below, a deep level stays put while those edges move, so its depth changes by that edge's shift.", "The level (+1/−1) is where those two charges cross, but the charge 0 may be stable between them, since the search for a trapped hole found only one that is spread over many atoms, whose depth this method can't give. The charge of +1 may not be stable at all, since the state at a charge of 0 may lie lower.", "At a charge of +1, it has 1 Se at 1.49 Å, and one Ag atom has moved 1.2 Å away from it. At a charge of −1, it has 1 Se at 1.47 Å, and 2 Ag atoms have moved 1.2 Å off their sites.", "At a charge of −1 at least one starting structure didn't settle, or rearranged the whole cell, and is left out.", "These further numbers aren't settled. A state at a charge of 0 isn't counted, since a carrier might trap itself more deeply. If it is counted, then by r²SCAN's own states, at +1, 0 and −1, the metastable (0/−1) lies 0.20 eV above the valence-band top.", "H is bonded at −1 as it is at +1, so it isn't a hydride there, and the two electrons are on the host."]}, "run_times": {"this_property": ["Our DFT code, r²SCAN single point (48 atoms, 8 k-points): 75 s on 4 vCPUs (AMD EPYC).", "Our DFT code, HSE06 single point with band energies (48 atoms, 4 k-points, bands at 3 k-points): 8.9 min on 32 vCPUs (Intel Xeon).", "Our DFT code, r²SCAN single point with band energies (48 atoms, 30 k-points, bands at 4 k-points): 68 s on 16 vCPUs (AMD EPYC).", "Our DFT code, r²SCAN DFPT Γ-point phonons, permittivity and Born charges with their ground state (48 atoms, 24 k-points, further k-points of its own for the field's response): 25 min on 16 vCPUs (AMD EPYC).", "pydefect, finite-size charge corrections, 16 runs: 2 to 3 s each on 4 vCPUs, summing to 39 s.", "Its runs, timed or not, include those on the perfect crystal, and any on an element, but not those behind its hull of competing phases."]}}